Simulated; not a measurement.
{"formula": "Cu3Zn2Si", "space_group": "P6_3/mmc", "property": "Bader charges", "method": {"name": "r²SCAN, with Bader's analysis of the density", "program": "our DFT code", "known_error": "In our tests on over 100 crystals, our DFT code's and VASP's mean charges of an element differed by 0.01 e in the median, and by about 0.3 e at most, in perchlorates, where our DFT code's match a calculation with all the electrons."}, "notes": ["A Bader charge is not an oxidation state: in a salt it's usually smaller, and in an alloy it also counts how the atoms share the space.", "Our own script averages the atoms' charges, and gives any maximum of the density on a bond between two like atoms of a non-metal or metalloid to those atoms.", "Electrons between the atoms, as in an electride, count as an atom's unless the density has a maximum there."], "structure": {"cell": {"a": 4.874, "c": 7.466}, "sites": [["Cu", "6h", 0.1698, 0.3396, 0.25], ["Zn", "4f", "1/3", "2/3", 0.563], ["Si", "2a", 0, 0, 0]], "relaxed_in": "r²SCAN", "starting_structure": "a calculated one from the Alexandria database"}, "values": {"mean_charges_e": {"Cu": -0.24, "Zn": 0.4, "Si": -0.09}, "mean_basin_volumes_Å3": {"Cu": 12.4, "Zn": 12.7, "Si": 14.1}}, "ground_state": {"method": "r²SCAN", "program": "our DFT code", "energy_above_hull_meV_per_atom": 77, "magnetic_order": "none"}, "run_times": {"this_property": ["Our DFT code, r²SCAN single point with Bader charges (12 atoms, 700 k-points): 29 s on 4 vCPUs (AMD EPYC)."]}}